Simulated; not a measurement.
{"reaction": "GeH3Ph → GeH3 + Ph", "what": "Loss of Ph from phenylgermane as a radical, in the gas", "ligands": {"Ph": "phenyl"}, "about": "Each species is calculated as one uncharged molecule in vacuum, in its lowest form found, whatever its form in a real solid, liquid or vapour. Molecules are chosen to fill series, and some have never been made.", "series": ["Loss of Ph from MH3Ph as a radical, in the gas", "Loss of X from GeH3X as a radical, in the gas", "Loss of Ph from GePhZ3 as a radical, in the gas"], "method": {"program": "The DFT code, in Gaussian basis sets, with all electrons and scalar relativity (X2C).", "structures": "Shapes, conformers and spins were searched with the learned potential OrbMol-v2. The lowest few of each spin were then relaxed in PBE0-D3(BJ), which also gave the harmonic vibrations. That used x2c-TZVPPall on C and H, and the energies' basis on other atoms.", "energies": "Single points on those structures, each with a search for lower electronic states, in x2c-TZVPPall (quadruple zeta from K on) with added diffuse functions, and with no counterpoise correction. Open shells are unrestricted, and so is a singlet where that lowers it. Each species has the spin that is lowest in ωB97M-V, which is the main method. ωB97M(2) is a double hybrid.", "CCSD(T)": "On restricted Hartree–Fock orbitals, in x2c-TZVPPall, plus MP2's change on going to x2c-QZVPPall with added diffuse functions. Hf to Hg instead have cc-pwCVTZ-PP and cc-pwCVQZ-PP, with core potentials. The valence is correlated, with any shells just under it, and the rest is frozen. It isn't extrapolated to a complete basis.", "thermal_terms": "An ideal gas at 1 bar, of rigid rotors with PBE0-D3(BJ)'s unscaled harmonic vibrations. The entropy of modes under about 100 cm⁻¹ is damped by Grimme's formula. Only one conformer counts, so entropies and free energies of floppy molecules are rough. All the methods share these terms, and the spin–orbit shift.", "charges_and_bond_orders": "Intrinsic charges and spin populations come from the DFT code's own form of intrinsic atomic orbitals, and bond orders are Wiberg–Mayer indices in similar orbitals.", "spin_orbit_coupling": "Only degenerate radicals' first-order lowering is counted, from their PBE0 orbitals, or for a free atom from the DFT code's built-in PBE atom."}, "check_against_measurements": "This reaction counts as unchecked, as the check had too few cases like it. On 36 measured main-group bond enthalpies (nearly all to H, halogens or alkyls, and none of them to Ga or In), ωB97M-V is off by a mean of 10 kJ/mol (3.1%), and passes the marks that were set beforehand.", "check_of_the_search": "Of 139 random reactions that were searched again, with 2.5 times the effort and other random starts, 0 of 263 species and 2 of 32 saddles came out over 4 kJ/mol lower. The largest fall in a barrier was 41 kJ/mol (13%). The reaction enthalpies moved by a mean of 0.1 kJ/mol (0.04%). That leaves out 1 whose repeat hadn't ended.", "products_less_reactants": {"enthalpy_at_298_K_kJ_per_mol": {"ωB97M-V": 362.9, "PBE0-D3(BJ)": 353.6, "r²SCAN-D4": 335.1, "ωB97M(2)": 372.3, "CCSD(T)": 367.2}, "agreement": "The 5 values agree on its sign. They span 37 kJ/mol, or 10% of ωB97M-V's.", "its_parts_kJ_per_mol": {"ωB97M-V electronic energy": 376.0, "spin–orbit shift": 0.0, "PBE0-D3(BJ) zero-point energy": -15.9, "heating to 298 K": 2.8}, "PBE0-D3(BJ)_entropy_at_298_K_J_per_mol_K": 162, "ωB97M-V_Gibbs_energy_at_1_bar_kJ_per_mol": {"298 K": 314, "500 K": 281, "700 K": 247}, "D3(BJ)_dispersion's_part_of_PBE0's_value_kJ_per_mol": 9.8}, "the_broken_bond_in_PBE0-D3(BJ)": {"ligand": "Ph", "distances_Å": {"Ge–C": 1.939}, "bond_order": 0.93, "relaxed_force_constant_N_per_m": 275, "ligand's_intrinsic_charge_e": -0.22, "ligand's_Bader_charge_e": -0.39, "electronic_energy_to_part_the_unrelaxed_fragments_kJ_per_mol": 378, "their_relaxation_afterwards_kJ_per_mol": {"the rest": -1, "the ligand": -11}}, "ceilings_on_the_rate": {"method": "A rough ceiling, as no path was searched: the equilibrium constant, times the rate at which the two products would rejoin if every collision of hard spheres 5 Å across did so, and at most kT/h. A barrier to rejoining, a change of spin or the need to line up makes the real rate lower, perhaps by powers of ten. It's the forward rate alone, in the high-pressure limit, so a small molecule at a reactor's pressure can be far slower, and a surface far faster. The rates aren't checked against measurements, and an error of 10 kJ/mol changes one 8-fold at 300 °C. The methods share their entropies, whose error can be tenfold too, and isn't in the spread.", "200 °C": {"log10_of_the_rate_per_s": {"ωB97M-V": -21.7, "PBE0-D3(BJ)": -20.7, "r²SCAN-D4": -18.6, "ωB97M(2)": -22.7, "CCSD(T)": -22.2}, "spread_across_methods_in_powers_of_ten": 4.1, "in_ωB97M-V": {"set_by": "the products' parting", "ΔH_kJ_per_mol": 362, "log10_of_the_prefactor_of_exp(−ΔH/RT)_per_s": 18.3}}, "300 °C": {"log10_of_the_rate_per_s": {"ωB97M-V": -14.7, "PBE0-D3(BJ)": -13.9, "r²SCAN-D4": -12.2, "ωB97M(2)": -15.6, "CCSD(T)": -15.1}, "spread_across_methods_in_powers_of_ten": 3.4, "in_ωB97M-V": {"set_by": "the products' parting", "ΔH_kJ_per_mol": 361, "log10_of_the_prefactor_of_exp(−ΔH/RT)_per_s": 18.2}}, "400 °C": {"log10_of_the_rate_per_s": {"ωB97M-V": -9.8, "PBE0-D3(BJ)": -9.1, "r²SCAN-D4": -7.7, "ωB97M(2)": -10.6, "CCSD(T)": -10.2}, "spread_across_methods_in_powers_of_ten": 2.9, "in_ωB97M-V": {"set_by": "the products' parting", "ΔH_kJ_per_mol": 360, "log10_of_the_prefactor_of_exp(−ΔH/RT)_per_s": 18.1}}}, "species": [{"species": "GeH3Ph", "name": "phenylgermane", "formula": "C6H8Ge", "spin": "singlet", "starts_relaxed": {"by the learned potential": 16, "by DFT, until clearly higher": 1}, "in_PBE0-D3(BJ)": {"bonds_to_the_centre": [{"ligand": "H", "count": 3, "distances_Å": {"Ge–H": 1.529}, "bond_order": 0.96, "relaxed_force_constant_N_per_m": 266, "ligand's_intrinsic_charge_e": -0.09}, {"ligand": "Ph", "count": 1, "distances_Å": {"Ge–C": 1.939}, "bond_order": 0.93, "relaxed_force_constant_N_per_m": 275, "ligand's_intrinsic_charge_e": -0.22}], "angles_degrees": {"C–Ge–H": [109, 111], "H–Ge–H": [108, 109]}, "centre's_charge_e": {"intrinsic": 0.49, "Bader": 1.44}, "dipole_moment_D": 0.75, "highest_filled_level_eV": -7.36, "orbital_gap_eV": 6.75, "zero_point_energy_kJ_per_mol": 299.0, "entropy_at_298_K_J_per_mol_K": 355, "strongest_harmonic_infrared_bands_[cm⁻¹,km/mol]": [[597, 55], [721, 48], [836, 220], [2140, 241], [2152, 108]], "atoms_Å": "Ge 0.000 0.000 0.000; H 1.349 0.246 0.678; H -0.254 1.093 -1.038; H 0.059 -1.360 -0.698; C -1.419 -0.826 2.403; C -2.447 -0.803 3.333; C -3.505 0.081 3.178; C -3.530 0.941 2.091; C -2.500 0.916 1.161; C -1.433 0.034 1.305; H -0.599 -1.523 2.539; H -2.422 -1.476 4.181; H -4.308 0.100 3.905; H -4.353 1.634 1.966; H -2.531 1.595 0.316"}}, {"species": "GeH3", "name": "germanium trihydride", "formula": "H3Ge", "spin": "doublet", "⟨S²⟩_in_ωB97M-V": 0.751, "starts_relaxed": {"by the learned potential": 16, "by DFT, until clearly higher": 3}, "in_PBE0-D3(BJ)": {"bonds_to_the_centre": [{"ligand": "H", "count": 3, "distances_Å": {"Ge–H": 1.531}, "bond_order": 0.98, "relaxed_force_constant_N_per_m": 261, "ligand's_intrinsic_charge_e": -0.07}], "angles_degrees": {"H–Ge–H": [111]}, "centre's_charge_e": {"intrinsic": 0.21, "Bader": 0.98}, "centre's_intrinsic_spin_population": 0.97, "dipole_moment_D": 0.02, "highest_filled_level_eV": -6.28, "orbital_gap_eV": 3.5, "zero_point_energy_kJ_per_mol": 52.6, "entropy_at_298_K_J_per_mol_K": 230, "strongest_harmonic_infrared_bands_[cm⁻¹,km/mol]": [[697, 41], [858, 100], [2096, 14], [2142, 283]], "atoms_Å": "Ge 0.000 0.000 0.000; H -1.111 -0.764 -0.724; H 1.319 -0.076 -0.774; H -0.406 1.453 0.260"}}, {"species": "Ph", "name": "phenyl radical", "formula": "C6H5", "smiles": "[c]1ccccc1", "spin": "doublet", "⟨S²⟩_in_ωB97M-V": 0.759}], "run_times": ["search over shapes, conformers and spins, with the learned potential OrbMol-v2, 3 runs (4 to 15 atoms): 13 to 36 s each on 4 vCPUs (AMD EPYC, Intel Xeon).", "PBE0-D3(BJ) relaxations and vibrations, in the DFT code (15 atoms): 142 s on 8 vCPUs (AMD EPYC).", "single points in four functionals, with PBE0's charges and bond orders, in the DFT code (15 atoms): 75 s on 8 vCPUs (AMD EPYC).", "PBE0-D3(BJ) relaxations and vibrations, in the DFT code, 2 runs (4 to 11 atoms): 28 to 29 s each on 4 vCPUs (AMD EPYC).", "single points in four functionals, with PBE0's charges and bond orders, in the DFT code, 2 runs (4 to 11 atoms): 13 to 41 s each on 4 vCPUs (AMD EPYC).", "CCSD(T) in a triple-zeta basis, and MP2 in a quadruple-zeta one, in the DFT code, 2 runs (11 to 15 atoms): 76 to 149 s each on 16 vCPUs (AMD EPYC).", "CCSD(T) in a triple-zeta basis, and MP2 in a quadruple-zeta one, in the DFT code (4 atoms): 5 s on 4 vCPUs (AMD EPYC).", "PBE0-D3(BJ) single points of the two unrelaxed fragments, in the DFT code (4 atoms): 8 s on 4 vCPUs (AMD EPYC)."]}